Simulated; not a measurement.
{"formula": "TiSn9O20", "space_group": "C2/m", "property": "point defect", "of": {"defect": "interstitial O"}, "method": {"name": "r²SCAN supercell at one k-point, searched from several starting structures in PBEsol, corrected for its size, and set against HSE06's band edges", "program": "VASP 6.6.1, with our DFT code for the band edges and the permittivity, and pydefect 0.10.1 for the correction", "known_error": "This sort of defect wasn't checked systematically, but donors' levels deeper than 0.1 eV were 0.4 eV from measured ones on average, and anion vacancies' 0.6 eV; formation energies were 0.5 eV off for Schottky and Frenkel pairs, nearly all in halides, and a like calculation of neutral oxygen vacancies was 0.8 eV off."}, "notes": ["Charges from +2 to −2 were calculated, in a supercell of 90 atoms whose images lie 10.0 Å apart. There, at one mean-value k-point, away from Γ, VASP relaxed 17 defect structures with PBEsol, and then, with r²SCAN, the best at each charge that the defect held. A relaxation stops, often at its first step in the second functional, once it is predicted to gain under 4 meV more in the first or 8 meV in the second, and that gain is counted. One that runs out of steps may have up to 50 meV left. The size correction (after Kumagai and Oba) uses a static permittivity of 12.7 to 17.0 by axis.", "But for a few atoms, the crystal's cell is nearly 5 copies of a smaller one. The smaller cell's bands and phonon branches are folded into this one's zone, so a gap may be direct, or a state or mode lie at Γ, only by that folding.", "O₂ is taken as no richer than at 1000 K and 1 bar, and all else is at 0 K.", "The remaining notes are on the crystal's structure and ground state.", "The gap in r²SCAN is typically 20 to 30% too narrow, by our tests."], "caution": "Some of these results are doubtful; see the notes after them.", "values": {"host_band_gap_eV": 3.27, "stable_charges": [2, 1, 0, -1, -2], "transition_levels": [{"charges": "+2/+1", "above_valence_band_eV": 0.07, "below_conduction_band_eV": 3.2}, {"charges": "+1/0", "above_valence_band_eV": 0.89, "below_conduction_band_eV": 2.38}, {"charges": "0/-1", "above_valence_band_eV": 3.09, "below_conduction_band_eV": 0.18}, {"charges": "-1/-2", "above_valence_band_eV": 3.21, "below_conduction_band_eV": 0.06}], "formation_energy_with_fermi_level_at_valence_band_top_eV": {"+2": 2.37, "+1": 2.44, "0": 3.32, "-1": 6.41, "-2": 9.62}, "formation_energy_with_fermi_level_in_mid_gap_eV": 3.32, "growth_for_these_energies": {"favours_the_defect": "most", "chemical_potentials_from_elements_at_0_K_eV": {"O": -1.1}, "in_equilibrium_with": ["the phases into which the crystal would decompose, in its place", "O₂ gas at 1000 K and 1 bar"]}, "opposite_growth": {"chemical_potentials_from_elements_at_0_K_eV": {"O": -2.8}, "in_equilibrium_with": ["the phases into which the crystal would decompose, in its place", "elemental Sn", "solid SnO₂ from the Materials Project"], "adds_to_formation_energy_eV": 1.7}, "unpaired_electrons": {"+2": 0, "+1": 1, "0": 0, "-1": 1, "-2": 0}, "capture_of_a_carrier": {"charge_before": 1, "captures": "electron", "zero_phonon_line_eV": 2.38, "relaxation_energy_eV": 0.97, "mean_phonon_energy_meV": 67, "huang_rhys_factor": 14.6, "classical_barrier_to_nonradiative_capture_eV": 0.51, "emission_peak_if_radiative_eV": 1.41, "emission_width_at_300_K_eV": 0.65}}, "structure": {"cell": {"a": 14.379, "b": 6.705, "c": 7.425, "beta": 92.48}, "sites": [["Ti", "2a", 0, 0, 0], ["Sn", "2c", 0, 0, 0.5], ["Sn", "4i", 0.1976, 0, 0.1988], ["Sn", "4i", 0.1994, 0, 0.7015], ["Sn", "4i", 0.3992, 0, 0.4013], ["Sn", "4i", 0.4012, 0, 0.9022], ["O", "4g", 0, 0.2987, 0], ["O", "4i", 0.0565, 0, 0.2469], ["O", "4i", 0.1329, 0, 0.9428], ["O", "4i", 0.2599, 0, 0.4554], ["O", "4i", 0.338, 0, 0.1451], ["O", "4i", 0.4618, 0, 0.6567], ["O", "8j", 0.1009, 0.1946, 0.5952], ["O", "8j", 0.1999, 0.3056, 0.1976]], "relaxed_in": "r²SCAN", "starting_structure": "a calculated one from the Materials Project"}, "ground_state": {"method": "r²SCAN", "program": "our DFT code", "energy_above_hull_meV_per_atom": 11, "magnetic_order": "none"}, "notes_on_the_results": {"notes": ["Aligned by the mean electrostatic potential, HSE06's valence-band top lies 0.87 eV below r²SCAN's, and its conduction-band bottom 0.17 eV above r²SCAN's, whose gap is 2.23 eV with the supercell's settings. These values leave out spin–orbit coupling, which hardly changes the ground state's gap. Unless it is said below, a deep level stays put while those edges move, so its depth changes by that edge's shift.", "At a charge of −2, it has 4 Sn at 2.12 to 2.51 Å and 4 O at 2.37 to 2.46 Å. At a charge of −1, with one unpaired electron and 82% of the atoms' spin on two O, it has 1 Ti at 1.86 Å, 2 O at 1.98 to 2.26 Å and 1 Sn at 2.24 Å, and one O atom has moved 0.8 Å away from it. At a charge of 0, it has 1 O at 1.51 Å. At a charge of +1, with one unpaired electron and 60% of the atoms' spin on two O, it has 1 O at 1.45 Å. At a charge of +2, it has 2 O at 1.47 to 1.71 Å.", "These energies put the crystal 11 meV per atom above its competing phases of other formulas, which is within the functional's error, so it is taken as level with them, which narrows the chemical potentials' range or fixes them. From its element at 0 K, whatever else that would form, it costs 1.10 eV less.", "At a charge of +1 the defect can capture an electron from the conduction-band bottom, which frees 2.38 eV. The atoms then move, by 2.0 amu^½ Å in mass-weighted distance, and give 0.97 eV to phonons, so the emission peaks at 1.41 eV. Of that relaxation, 0.31 eV is the correction for the cell's size, mostly for the ions' polarisation beyond it. The motion and its forces are only those within the cell. By the forces that set off that motion, the phonons' mean energy is 67 meV, and so the Huang–Rhys factor is 15. That makes the band 0.60 eV wide at half its height in the cold, and 0.65 eV at 300 K. The two states' parabolas cross 0.51 eV up, which is the classical barrier to capture without light. Any error in HSE06's gap passes into these energies. Stiff modes rule the phonons' mean energy, so the Huang–Rhys factor is a lower bound. In our tests in GaN, this method's emission peaks were 0.15 to 0.9 eV too low.", "That near the valence-band top, and at so high a charge, (+2/+1) may not lie in the gap at all, given the error of the correction for the cell's size. That near the conduction-band bottom, and at so high a charge, (−1/−2) may not lie in the gap at all, given the error of the correction for the cell's size. Not every starting structure settled in the search for a distortion that traps a hole at a charge of −2, so a lower state at a charge of −1 may have been missed.", "The level (+2/+1) lies inside r²SCAN's own valence band, and would leave the gap if it moved with that edge to HSE06's. The level (−1/−2) lies inside r²SCAN's own conduction band, and would leave the gap if it moved with that edge to HSE06's. By this method, the last hole at a charge of +2 is bound hardly more deeply, if at all, than one that traps itself in the perfect crystal, which gains 0.32 eV with its self-interaction avoided. So it may belong or pass to the host, and that charge may not be stable. The charge −1 is stable by only 0.06 eV, which is within this method's error, so it may not be stable at all. Each charge's spin was chosen at a k-point that splits degenerate levels, and in PBEsol unless another came close there, so a higher one may be the true one. Only its likeliest places were calculated, so a lower one may have been missed. Only the nearest neighbours are listed, so longer bonds may be left out. In such a compound of Ti, HSE06's gap may be too wide as well as too narrow, and the levels' depths err with it. The edges' error also passes into the formation energies of charged states, and of those with a shallow or localised carrier."]}, "run_times": {"this_property": ["Our DFT code, r²SCAN single point (30 atoms, 36 k-points): 18 s on 4 vCPUs (Intel Xeon).", "Our DFT code, HSE06 single point (30 atoms, 36 k-points): 89 s on 16 vCPUs (AMD EPYC).", "Our DFT code, r²SCAN single point with band energies (30 atoms, 50 k-points, bands at 4 k-points): 29 s on 4 vCPUs (Intel Xeon Platinum 8488C).", "Our DFT code, r²SCAN DFPT Γ-point phonons, permittivity and Born charges with their ground state (30 atoms, 48 k-points, further k-points of its own for the field's response): 3.4 min on 16 vCPUs (AMD EPYC).", "pydefect, finite-size charge corrections, 28 runs: 2 to 7 s each on 4 vCPUs, summing to 92 s.", "Its runs, timed or not, include those on the perfect crystal, and any on an element, but not those behind its hull of competing phases."]}}